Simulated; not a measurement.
{"formula": "C6H6S5", "space_group": "P2_1/c", "property": "orbital make-up of the electronic states", "method": {"name": "r²SCAN+rVV10, with Löwdin's projections of the states", "program": "our DFT code", "known_error": "In our tests on 61 crystals, our DFT code and VASP agreed within 0.05 eV on a centre and 1 point on a share nine times in ten, but another choice of orbitals often changes a share by 10 to 60% of itself, and typically moves a centre by 0.1 eV, or by 0.3 for an early metal's d and 0.7 for a metal's p."}, "notes": ["Our DFT code projects the states on free atoms' orbitals, made orthogonal by Löwdin's method, and our own script averages over energy, so counts and shares are approximate.", "A shell's centre is the mean energy of the middle 80% of its filled states, over all its element's atoms, and its marks are the means around their 10% and 90% points. Its count includes its share of the bonds, so a formally empty shell has one too.", "Energies are from the valence-band top, and states are counted down to −12 eV, or −17 for C 2p and S 3p. A shell may have gaps between its marks, so its centre is a mean and needn't be a level. Weight in a distant band can pull a mark far out, and the centre too.", "The shares of the highest filled and the lowest empty state are means over any states that are degenerate with them. Those within 0.3 eV can differ, since a flatter band nearby can outweigh that state.", "The rest of the states lies in shells that aren't named, such as most elements' outer s, or in no orbital, as between the atoms.", "The remaining notes are on the crystal's structure and ground state.", "In a crystal of molecules, the gap in r²SCAN+rVV10 was typically 35 to 45% narrower than by G₀W₀ in our tests."], "structure": {"cell": {"a": 4.553, "b": 10.782, "c": 17.921, "beta": 91.16}, "sites": [["C", "4e", 0.1354, 0.1999, 0.4802], ["C", "4e", 0.1355, 0.7161, 0.2472], ["C", "4e", 0.1601, 0.7128, 0.8964], ["C", "4e", 0.2195, 0.6789, 0.4327], ["C", "4e", 0.2301, 0.5102, 0.3162], ["C", "4e", 0.2755, 0.5883, 0.247], ["H", "4e", -0.0012, 0.5049, 0.3311], ["H", "4e", 0.0988, 0.2122, 0.2412], ["H", "4e", 0.159, 0.7586, 0.1922], ["H", "4e", 0.1769, 0.5378, 0.1996], ["H", "4e", 0.3076, 0.0847, 0.8073], ["H", "4e", 0.51, 0.5958, 0.2361], ["S", "4e", 0.0474, 0.6598, 0.5176], ["S", "4e", 0.0751, 0.1115, 0.559], ["S", "4e", 0.2982, 0.6688, 0.8102], ["S", "4e", 0.3437, 0.1547, 0.4107], ["S", "4e", 0.4373, 0.5587, 0.3995]], "relaxed_in": "r²SCAN+rVV10", "starting_structure": "a measured one from the Crystallography Open Database"}, "values": {"filled_shells": {"C 2p": {"electrons_per_atom": 3.2, "centre_eV": null, "lower_mark_eV": null, "upper_mark_eV": -2.6}, "H 1s": {"electrons_per_atom": 0.6, "centre_eV": -5.56, "lower_mark_eV": -9.5, "upper_mark_eV": -3.0}, "S 3p": {"electrons_per_atom": 4.0, "centre_eV": -3.39, "lower_mark_eV": -8.3, "upper_mark_eV": -0.5}}, "shares_within_0.3_eV_of_the_valence_band_top_percent": {"S 3p": 77, "C 2p": 20, "H 1s": 1, "the rest": 2}, "shares_within_0.3_eV_of_the_conduction_band_bottom_percent": {"C 2p": 46, "S 3p": 43, "H 1s": 1, "the rest": 10}, "shares_of_the_highest_filled_state_percent": {"S 3p": 75, "C 2p": 22, "H 1s": 1, "the rest": 2}, "shares_of_the_lowest_empty_state_percent": {"C 2p": 45, "S 3p": 44, "H 1s": 1, "the rest": 10}}, "ground_state": {"method": "r²SCAN+rVV10", "program": "our DFT code", "energy_above_hull_meV_per_atom": 173, "magnetic_order": "none"}, "notes_on_the_results": {"notes": ["Part of C 2p lies far down, among the s bands, which pull its lower mark down to −12.8 eV, and can pull its centre too, which comes out at −6.35 eV, so neither is given as a value."]}, "run_times": {"this_property": ["Our DFT code, r²SCAN+rVV10 single point with density of states (68 atoms, 54 k-points, 288-point k-mesh for the density of states): 2.7 min on 16 vCPUs (AMD EPYC)."]}}